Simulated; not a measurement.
{"formula": "Fe2CoPt", "space_group": "P4/mmm", "property": "magnetic moments under pressure", "method": {"name": "r²SCAN, from cells of slightly less and more volume with the shape and atoms relaxed, at 0 K", "program": "dft", "known_error": "In our tests of r²SCAN on three strongly magnetic metals, the net moment's fall with pressure was within 12% of the measured one in two of them, but three times too small in YFe₂, and in 29 crystals whose d ln m/d ln V was 1 or more, another meta-GGA found no magnetic order in half, and typically differed by a factor of two in the rest."}, "notes": ["The values leave out spin–orbit coupling.", "The remaining notes are on the crystal's structure and ground state.", "r²SCAN puts the magnetic metals Cr, Fe and Co too low in energy beside many of their compounds, so one that has been made can seem unstable, most of all where that element is among its competing phases.", "r²SCAN can give a metal moments that are too large, or that the real one lacks, and can choose the wrong order."], "values": {"log_moment_slope_with_log_volume": 0.41, "hydrostatic_bulk_modulus_GPa": 205}, "structure": {"cell": {"a": 2.803, "c": 6.461}, "sites": [["Fe", "2g", 0, 0, 0.226], ["Co", "1c", 0.5, 0.5, 0], ["Pt", "1d", 0.5, 0.5, 0.5]], "relaxed_in": "r²SCAN", "starting_structure": "a calculated one from the Alexandria database"}, "ground_state": {"method": "r²SCAN", "program": "dft", "energy_above_hull_meV_per_atom": 62, "magnetic_order": "antiferromagnetic"}, "notes_on_the_results": {"notes": ["With 2% less and more volume (steps of 0.02 in ln V), and the shape and atoms relaxed, in the same magnetic order, the pressure changes by +4.29 and −3.92 GPa, which is a bulk modulus of 205 GPa. Each 1% of volume changes a by 0.35% and c by 0.30%.", "The integral of the spin density's size, which is 2.23 μB per atom, changes by −0.84% when squeezed and by +0.80% when stretched, so d ln m/d ln V is 0.41."]}, "run_times": {"this_property": ["r²SCAN relaxation in a fixed cell, 5 runs (8 atoms, 900 k-points, spin-polarised): from 11 s to 22 s (both of those: 1 step) on 16 vCPUs (AMD EPYC), summing to 83 s."]}}